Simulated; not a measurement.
{"film": "amorphous InGaZnO₄", "defect": "a doubly ionised oxygen vacancy", "series": "Oxygen vacancies in whole cells of amorphous In–Ga–Zn oxides, from film to film", "method": "Plane-wave PAW DFT in our DFT code, at the one k-point (¼, ¼, ¼) and at the film's own fixed lattice. r²SCAN found the structures, with the middle of a smooth cutoff at 330 eV in the searches and then at 540 eV. HSE06, DD-PBE0 and HISS are single points at those structures, at 510 eV. DD-PBE0 has 1/ε∞ = 0.276 of exact exchange, by the film's calculated ε∞, and HISS is a double range-separated hybrid. An even number of electrons was relaxed without spin, and then tested for a lower magnetic state in r²SCAN, but not in the hybrids. \"HSE06, relaxed\" has each structure converged again in HSE06. The search alone was at the k-point (½, ½, ½). A site is named by the metals about its O in the perfect film. A vacancy's site is the O's place that is left over when all O are matched to those by the least movement. The vacancy was relaxed at every O, and again with each near O halfway into it. Further starts came from a learned potential, which relaxed nine hard shakes at every O, and annealed the 16 lowest sites for 16 ps at up to 900 K. The neutral vacancy was relaxed at every O and about the lowest ionised forms, with metals drawn together, but had no anneal of its own, which may raise the level. A neutral form counts only if it keeps its electrons, though one that gives them to the conduction band may lie lower. A minimum or a hop wasn't kept if its atoms that move over 0.5 Å (16 or more, for a neutral form) form a chain across the cell, and so join their own images. A glass can relax for good when it's disturbed. So at low or limiting minima the defect was undone and the film relaxed, and any gain of over 0.05 eV was added back there, and at each minimum that is nearer to that film than to the first. That test can miss a gain, so a low site may still owe some of its depth to one. It can also find a gain that a form hadn't taken, which puts that form too high. A vacancy's O was put back in its own place and in other holes, 24 of them for the lowest sites. A minimum's chain across the cell was counted from the first film. But once the search had ended, up to two refused minima of charge +2 were tested further, if they lay over 0.05 eV under the lowest and had no chain as counted from a film that had relaxed for good. Each was kept if it stayed that low after more tests for a gain, and also after allowing for its change against plain vacancies in a cell four times as large. A gain that those tests found was also added back at any kept minimum that is nearer to its film than to every earlier one. The table's energies are r²SCAN single points at 540 eV on the search's structures. An O's lowest minimum may also be one that the search for hops came upon, and the low sites were searched hardest. The cell's lowest were relaxed again at 540 eV. A linear fit of ours, of the hybrids' energies to interatomic distances, then picked any further minima of charge +2 that a hybrid might put under the lowest, and up to three of those were converged too. One was passed over if it lay in another relaxed film, or if its own or a neighbour's undoing showed a gain in r²SCAN, or by that fit one of over half its depth in a hybrid. No value is the fit's. A formation energy has the Fermi level at the same method's conduction edge, with the atoms at rest, counts O from ½O₂ and H from ½H₂, and has Kumagai and Oba's correction for a charge's images, as the mean over the cell's converged structures at that charge. The level is the Fermi level at which the lowest forms that were found at the two charges tie, wherever they lie in the cell. It's counted from that edge, so one in the gap is negative. Lengths, charges and harmonic wavenumbers are r²SCAN's. In, Ga and Zn count as bonded to O within 2.65, 2.35 and 2.5 Å, and to H within 2.45, 2.2 and 2.25. A bond to O is broken or made if it passes that by 0.15 Å on both sides.", "film's_making": "The film is modelled by 8 cubic, periodic and stoichiometric cells of 168 atoms, with no surface and no hydrogen of their own. A learned potential cooled each from a melt, at 10 K/ps from 1,900 to 700 K, at no pressure. r²SCAN relaxed the cells to zero pressure, though a cube keeps a shear stress of about 1 GPa, and aged them: it put a vacancy (neutral, and +2) or a proton at each O, or a hydride beside each metal atom, relaxed, undid that and relaxed again, and kept any form that was over 0.04 eV lower with no O–O or metal–metal bond. A wider search can still find lower ones. A sputtered or ALD film isn't made so, and its structure may differ.", "known_errors": "In six cells of different compositions, r²SCAN's search for the ionised vacancy went on with more starts at every O, about 65% more hops and a longer anneal at 1,000 K, which lowered the lowest site in two, by 0.05 and 0.15 eV (2 and 10% of the long-range barrier). None of those cells was of lowered density. A minimum that is nearer to several relaxed films than to the first takes the greatest of their gains, which may be too much. At the search's own sites every method takes r²SCAN's gain, which the lowest has in about a third of the cells. Some of a site's depth in a hybrid may be a gain of the film's that r²SCAN lacks. The remaining tests were of defects at single sites in such films. Forms in five compositions were relaxed again in cells eight times as large, in r²SCAN at the lower cutoff and with no new search. Some bare vacancies then gave their electrons to the band, and fell by 0.4 to 1.5 eV (30% of r²SCAN's gap or more), so the small cell can hold forms that a film wouldn't. They were all three neutral ones whose filled level lay within 0.3 eV of the conduction edge, three of 13 from there to 0.7, and seven of nine at +1 within 0.6, but none of 13 deeper forms. With electrons kept at the defect, 39 levels moved by 0.05 eV (root mean square; 4% of that gap), and 81 formation energies by 0.06, but 20 others, in which more than five atoms move over 0.5 Å, by 0.18 (15%). At the same structures, 16 r²SCAN levels differed in VASP by 0.04 eV, and 40 formation energies by 0.07 (root mean squares; 3 and 5% of the gap). From each method's conduction edge, 29 levels lay on average 0.57 eV higher in r²SCAN than in the RPA with G₀W₀'s edge, and 0.40 higher in HSE06 (19 and 14% of G₀W₀'s gap). DD-PBE0's and HISS's differed from the RPA's by 2 and 5% of it (root mean squares), though their gaps are 17% wider.", "lab_check": "We found no measured thermodynamic level or formation energy of this defect in an amorphous film, so those and their trends with composition are unchecked. In crystalline ZnO, each method makes the vacancy deep, with no stable +1 charge, as is observed. Its filled level's depth there was 32% (1.0 eV) less than its absorption peak's energy in HSE06, which misses our bar of 0.8 eV, and 9 to 11% less in DD-PBE0 and HISS. With no bar set, 53 neutral vacancies' filled levels in amorphous InGaZnO₄ were compared with the mean optical depths of states in two sorts of transistor, which were put down to vacancies only by comparison with DFT. On average HSE06's were 17 and 31% too shallow, DD-PBE0's 36 and 13% too deep, and HISS's within 15%. HSE06's gap of amorphous InGaZnO₄ is 21% under measured ones, and DD-PBE0's and HISS's are 8 to 9% over.", "cell": {"name": "cell 6", "atoms": "In24 Ga24 Zn24 O96", "side_Å": 12.75, "film's_density_g/cm³": 5.84, "defects_per_cm³": "5e+20"}, "table_in_r²SCAN": {"columns": "the O that was taken out and its metals; after a plain relaxation, the O whose place is vacant, the furthest move of an atom in Å and the energy; and the energy of the lowest minimum that was found with the first O's place vacant. Energies are in eV, over the table's lowest.", "rows": ["72 In3Zn 72 0.9 2.04 2.04", "73 In3Ga 73 0.3 1.82 1.71", "74 GaZn3 131 3.0 0.48 none", "75 Ga2Zn 75 1.1 0.00 0.00", "76 Ga2Zn 76 0.9 1.53 1.53", "77 InGa2Zn 77 1.1 1.68 1.49", "78 InGa2 78 1.0 2.22 2.05", "79 In2Ga2 79 0.9 2.55 2.55", "80 In2GaZn 80 0.6 1.63 1.51", "81 InGaZn3 151 2.7 0.79 none", "82 GaZn3 82 0.9 1.80 1.72", "83 In2Zn2 83 1.1 1.26 1.14", "84 In2Zn2 84 0.9 0.88 0.87", "85 InGaZn 85 0.4 1.14 1.00", "86 Ga2Zn2 86 1.1 0.88 0.88", "87 InGa2 123 2.4 0.15 0.60", "88 In2GaZn 88 0.7 1.70 1.66", "89 In3 159 1.9 1.45 none", "90 InGaZn2 90 1.1 0.55 0.50", "91 InGaZn 91 1.0 1.75 1.75", "92 In2GaZn 90 2.4 0.55 1.77", "93 In2GaZn 93 0.9 2.65 2.65", "94 In2GaZn 155 2.4 0.59 1.07", "95 In2Ga 95 0.4 1.27 1.27", "96 In2GaZn 96 0.5 1.18 1.18", "97 InGa2Zn 97 1.4 1.30 1.19", "98 InZn3 98 1.1 1.85 1.85", "99 In3GaZn 99 0.6 1.53 1.53", "100 Ga2Zn2 100 1.0 0.36 0.21", "101 Ga2Zn 101 1.5 2.20 2.20", "102 In2GaZn 102 0.8 1.92 1.38", "103 Ga2Zn 103 1.5 1.07 0.99", "104 Ga2Zn2 104 1.5 2.04 1.51", "105 In2Ga 105 0.7 1.09 1.09", "106 GaZn2 106 1.5 1.46 1.23", "107 InGaZn 107 0.9 0.55 0.55", "108 Ga2Zn2 108 1.3 0.69 0.37", "109 InGa2 108 2.0 0.98 2.55", "110 InGaZn2 110 0.7 2.60 2.60", "111 In2Zn 111 0.7 1.95 1.95", "112 InGa2 112 0.7 1.48 1.47", "113 In2Ga2 151 2.4 0.79 1.03", "114 GaZn2 114 0.5 1.53 0.35", "115 In2GaZn 115 0.8 2.26 2.24", "116 In2GaZn 116 1.1 1.89 1.89", "117 In2GaZn 75 2.6 0.00 none", "118 In2Ga 118 0.7 1.05 1.05", "119 In3Zn 119 0.4 2.25 2.25", "120 Zn4 166 2.5 0.88 2.10", "121 InZn3 121 0.8 1.18 1.18", "122 In2Ga2 122 0.9 1.51 1.37", "123 In2Zn 123 0.5 0.15 0.14", "124 InGa2 124 1.1 0.61 0.61", "125 In2GaZn 75 2.9 0.00 none", "126 InGaZn 126 1.2 1.74 1.53", "127 In2Ga2 127 0.8 0.47 0.47", "128 InGaZn2 128 0.4 1.41 1.41", "129 InGaZn2 129 0.4 2.11 2.11", "130 InGaZn2 166 1.5 0.88 1.24", "131 InGaZn2 131 1.0 0.48 0.48", "132 GaZn3 75 2.9 0.00 none", "133 In2Zn 133 1.1 1.84 1.84", "134 InGa2 134 0.7 2.79 2.79", "135 In2GaZn 135 0.8 0.69 0.69", "136 Ga2Zn2 136 0.9 1.27 1.24", "137 In2Ga 137 1.1 1.59 1.35", "138 InGaZn2 138 1.4 2.38 2.38", "139 In3 139 0.5 1.52 1.48", "140 InGa2Zn2 140 0.9 1.15 1.04", "141 InGaZn2 100 2.2 0.44 1.32", "142 In2Ga 142 1.0 1.85 1.41", "143 InGa2Zn 87 1.4 0.60 none", "144 InGaZn 144 0.9 1.32 1.32", "145 In3Ga 145 0.6 2.89 2.74", "146 InGaZn 146 1.0 1.31 1.31", "147 In3Ga 147 1.3 1.53 1.53", "148 In3Zn 148 0.7 2.47 2.40", "149 In3Ga 149 0.9 1.96 1.96", "150 In3 150 0.4 1.73 1.65", "151 In2Ga2 151 1.0 0.79 0.57", "152 InGa2 152 1.0 1.99 2.00", "153 In3Ga 153 0.3 1.85 1.85", "154 In2Zn 154 0.6 3.12 3.12", "155 In2GaZn 155 0.9 0.59 0.59", "156 InGa2Zn 127 2.5 0.47 none", "157 In2Ga 157 0.5 2.02 1.96", "158 InGa2Zn 158 0.5 2.51 1.63", "159 GaZn2 159 1.0 0.20 0.20", "160 InGaZn2 160 0.6 1.64 1.03", "161 InGa3 161 1.4 1.80 1.80", "162 InGaZn 146 2.9 1.31 3.16", "163 InGa2Zn 163 0.8 3.08 3.08", "164 InGaZn2 164 0.4 2.30 2.30", "165 InGa2Zn 86 2.6 0.88 2.51", "166 InGaZn2 166 0.8 0.86 0.82", "167 In2GaZn 127 1.9 0.47 2.23"], "after_a_plain_relaxation": {"mean_eV": 1.38, "standard_deviation_eV": 0.75, "mean_by_metals_eV": {"GaZn3": "0.76 at 3 sites", "Ga2Zn2": "1.05 at 5 sites", "GaZn2": "1.06 at 3 sites", "In2GaZn": "1.15 at 14 sites", "Ga2Zn": "1.20 at 4 sites", "In2Ga2": "1.22 at 5 sites", "InGaZn": "1.30 at 7 sites", "InGaZn2": "1.42 at 11 sites", "InGa2": "1.46 at 7 sites", "In2Ga": "1.48 at 6 sites", "InGa2Zn": "1.50 at 7 sites", "In3": "1.57 at 3 sites", "In2Zn": "1.76 at 4 sites", "In3Ga": "2.01 at 5 sites", "In3Zn": "2.26 at 3 sites"}}}, "cell's_gap_eV": {"r²SCAN": 1.39, "HSE06": 2.47, "DD-PBE0": 3.43, "HISS": 3.43, "HSE06, relaxed": 2.52}, "lowest_at_charge_+2": [{"site": "O 75 (Ga2Zn)", "its_metals_in_the_perfect_film_(and_how_many_O_each_has)": "Ga at 1.85 Å (4 O), Zn at 1.95 Å (5 O), Ga at 2.00 Å (5 O)", "film's_change": {"furthest_move": "Ga by 1.10 Å", "move_over_0.5_Å": "1 Ga", "bonds_made": "1 Ga–O"}, "atoms_within_3.5_Å_xyz": "Zn -1.42 0.52 1.50; O 0.93 -0.81 2.06; Ga 2.26 -0.30 0.88; O 0.67 -0.06 -2.51; O -0.64 2.21 1.47; O 2.49 1.27 -0.07; O -0.95 -2.28 -1.45; Zn 0.64 -2.77 -0.39; Ga -1.01 -0.88 -2.59; O 2.31 -1.79 -0.27; O -2.36 -1.23 1.43; In 1.46 1.86 -2.00; O -2.32 0.35 -2.43; Zn 2.28 -1.21 -2.18", "formation_energy_eV": {"r²SCAN": 2.04, "HSE06": 2.22, "DD-PBE0": 3.05, "HISS": 3.22, "HSE06, relaxed": 2.26}}, {"site": "O 123 (In2Zn)", "its_metals_in_the_perfect_film_(and_how_many_O_each_has)": "Zn at 1.91 Å (5 O), In at 2.04 Å (5 O), In at 2.10 Å (6 O)", "film's_change": {"furthest_move": "O by 1.07 Å", "move_over_0.5_Å": "5 O, 1 Ga and 3 Zn", "bonds_broken": "2 Ga–O and 2 Zn–O", "bonds_made": "2 In–O, 2 Ga–O and 2 Zn–O"}, "atoms_within_3.5_Å_xyz": "In 0.45 0.32 2.06; Zn -0.28 -2.25 -0.04; In 0.16 1.78 -1.66; O -1.57 1.08 1.63; O 1.93 1.58 -0.53; O 0.77 -1.91 -1.59; O -1.79 1.83 -0.93; O -0.38 -1.84 1.99; O -2.37 -1.27 -0.70; O 2.17 -0.87 1.93; Ga -2.97 0.47 -0.79; O 1.19 2.25 2.13; Ga -1.53 2.84 0.80; O 0.04 3.42 0.00", "formation_energy_eV": {"r²SCAN": 2.19, "HSE06": 2.37, "DD-PBE0": 3.2, "HISS": 3.39, "HSE06, relaxed": 2.4}}, {"site": "O 100 (Ga2Zn2)", "its_metals_in_the_perfect_film_(and_how_many_O_each_has)": "Ga at 1.96 Å (5 O), Zn at 1.96 Å (4 O), Ga at 2.02 Å (5 O), Zn at 2.09 Å (5 O)", "film's_change": {"furthest_move": "O by 1.52 Å", "move_over_0.5_Å": "7 O, 2 In and 3 Zn", "bonds_broken": "3 In–O, 2 Ga–O and 4 Zn–O", "bonds_made": "3 In–O and 2 Zn–O"}, "atoms_within_3.5_Å_xyz": "O 0.13 1.97 -0.38; O -1.20 -0.39 -1.79; Ga 0.29 -1.52 -1.58; Zn -0.16 -1.49 1.67; Zn 0.09 1.67 1.51; Ga -1.37 1.38 -1.16; O 0.24 -2.43 -0.03; O -0.82 0.25 2.43; O 1.95 -0.92 -2.00; O -2.83 1.54 -0.06; O 1.82 1.40 2.43; O 1.56 -1.36 2.64", "formation_energy_eV": {"r²SCAN": 2.26, "HSE06": 2.4, "DD-PBE0": 3.22, "HISS": 3.25, "HSE06, relaxed": 2.41}}], "lowest_at_charge_0,_from_216_starts": [{"site": "O 133 (In2Zn)", "trapped_electrons": {"of_the_highest_filled_level": "In with 4 O has 21% (and gains 0.70 e), Zn with 3 O has 19% (and gains 0.40 e)", "closest_of_those_metals": "In–Zn at 2.65 Å, against 3.21 in the perfect film"}, "film's_change": {"furthest_move": "In by 0.41 Å"}, "atoms_within_3.5_Å_xyz": "In 1.56 -0.67 -0.03; Zn 0.29 1.43 0.94; In -2.33 -0.81 0.03; O -1.37 -1.63 1.80; O -2.45 0.85 -1.21; O -1.31 2.63 0.64; O 0.11 1.02 2.90; O 0.48 2.20 -2.20; O 1.64 -2.45 -1.19; O 1.53 -1.75 2.19; Zn -1.58 0.08 2.82; O -0.58 -0.47 -3.16; O 2.31 -0.03 -2.30; Ga 0.85 0.67 -3.17; O -1.93 -2.55 -1.10; O 1.38 3.11 0.72; In -1.43 2.82 -1.48", "formation_energy_eV": {"r²SCAN": 2.95, "HSE06": 2.73, "DD-PBE0": 2.78, "HISS": 3.13, "HSE06, relaxed": 2.71}}, {"site": "O 75 (Ga2Zn)", "trapped_electrons": {"of_the_highest_filled_level": "Ga with 3 O has 23% (and gains 0.70 e), Zn with 3 O has 21% (and gains 0.44 e)", "closest_of_those_metals": "Ga–Zn at 2.41 Å, against 3.14 in the perfect film"}, "film's_change": {"furthest_move": "Zn by 0.53 Å", "move_over_0.5_Å": "1 Zn", "bonds_broken": "1 Zn–O"}, "atoms_within_3.5_Å_xyz": "Zn -1.25 0.54 0.81; Ga -0.90 -0.33 -1.41; Ga 2.31 -0.29 0.89; O 1.05 -0.84 2.12; O 0.68 -0.04 -2.42; O -0.74 2.25 1.46; O -0.92 -2.24 -1.50; O 2.56 1.29 -0.06; Zn 0.64 -2.77 -0.42; O 2.33 -1.79 -0.26; O -2.47 -1.31 1.41; In 1.47 1.88 -2.05; O -2.35 0.41 -2.34; Zn 2.28 -1.20 -2.16", "formation_energy_eV": {"r²SCAN": 3.19, "HSE06": 3.01, "DD-PBE0": 3.07, "HISS": 3.38, "HSE06, relaxed": 3.0}}], "level_(+2/0)_from_the_conduction_edge_eV": {"r²SCAN": 0.45, "HSE06": 0.26, "DD-PBE0": -0.14, "HISS": -0.04, "HSE06, relaxed": 0.23}, "methods_agree_on_its_sign": false, "notes": ["The defect was undone at 49 minima of charge +2, and the film gained under 0.05 eV at each."], "run_times": ["rough r²SCAN relaxations of a search, in our DFT code, 93 runs (167 to 168 atoms): 53 to 1,001 s each on 4 vCPUs (AMD EPYC, Intel Xeon).", "relaxations with a learned potential, and not DFT, 2 runs (167 atoms): 77 to 106 s each on one shared H100.", "anneals by molecular dynamics, and relaxations with a learned potential, and not DFT, 2 runs (167 atoms): 358 to 373 s each on one shared H100.", "r²SCAN single points at the search's sites, with the search for lower states, in our DFT code, 6 runs (167 atoms): 47 to 115 s each on one H200.", "rough r²SCAN relaxations of a search, in our DFT code, 27 runs (167 atoms): 25 to 57 s each on one H200.", "r²SCAN relaxation and single point, in our DFT code, 9 runs (167 atoms): 12 to 21 s each on one H200.", "single points in HSE06, DD-PBE0, HISS, with the search for lower states, in our DFT code, 22 runs (167 to 168 atoms): 36 to 57 s each on one H200.", "HSE06 relaxation and single point, in our DFT code, 10 runs (167 to 168 atoms): 19 to 33 s each on one H200.", "r²SCAN relaxation and single point, in our DFT code (168 atoms): 17 s on one H100.", "single points in r²SCAN, HSE06, DD-PBE0, HISS, with the search for lower states, in our DFT code (168 atoms): 146 s on one H100.", "single points in HSE06, with the search for lower states, in our DFT code (168 atoms): 40 s on one H100.", "the whole cell's rough r²SCAN force constants, by finite differences, in our DFT code, 19 runs (167 atoms): 113 to 185 s each on one H200.", "r²SCAN saddle search and single point, in our DFT code, 12 runs (167 atoms): 13 to 19 s each on one H200.", "HSE06 saddle search and single point, in our DFT code, 11 runs (167 atoms): 24 to 46 s each on one H200.", "HSE06 saddle search and single point, in our DFT code, 4 runs (167 atoms): 28 to 39 s each on one H100.", "the molecule O₂ in each method, in our DFT code (2 atoms): 231 s on 8 vCPUs (AMD EPYC).", "r²SCAN saddle search and single point, in our DFT code, 3 runs (167 atoms): 209 to 481 s each on 8 vCPUs (AMD EPYC, Intel Xeon).", "single points in HSE06, DD-PBE0, HISS, with the search for lower states, in our DFT code, 3 runs (167 atoms): 39 to 48 s each on one H100.", "the whole cell's rough r²SCAN force constants, by finite differences, in our DFT code, 3 runs (167 atoms): 127 to 157 s each on one H100."]}